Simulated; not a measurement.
{"formula": "Hf2CoAl8", "space_group": "P4/mmm", "property": "relaxed structure and formation energy", "method": {"name": "r²SCAN", "program": "dft", "known_error": "On alloys and other crystals with few anions or none in our tests, it missed measured formation enthalpies by 0.05 eV per atom and volumes by 1.5% on average. Its competing phases and elements may have used one too. Put on one zero, their energies agreed within 0.13 meV per atom in nine of ten, but about one magnetic run in fifty ended in another state."}, "notes": ["A learned potential took the relaxation's first steps, and DFT finished it. No distortion of lower symmetry was looked for, except any that an order of spins or orbitals brings, so the crystal may be unstable against one.", "The values with spin–orbit coupling rest on a further run, with no atom moved. All the others leave it out.", "The hull is built from a list of measured and predicted phases of these elements, in the same method. Most of those were relaxed by a learned potential and then loosely by DFT, which in a few left the potential's cell as it was.", "In our tests the cohesive energies of 22 transition metals missed by 0.4 eV per atom on average, and a compound carries its elements' errors in proportion.", "The states at the Fermi level are averaged over about 0.1 eV.", "A label such as Al1 counts that element's sites, in the structure's order.", "The formation energy is relative to hcp Hf, ferromagnetic fcc Co (lower in r²SCAN than its usual form) and fcc Al.", "Our list of phases has no other structure of this formula, so none was compared.", "r²SCAN puts the magnetic metals Cr, Fe and Co too low in energy beside many of their compounds, so one that has been made can seem unstable, most of all where that element is among its competing phases. In our tests, the formation energies of CoSb, Co₂P, Zr₂Co, HfCo₂, FeGe, FeSi and Cr₃Si lay about 0.1 to 0.2 eV per atom above measured ones, but those of Pt's alloys with Cr or Fe (CrPt₃, FePt, FePt₃ and Fe₃Pt) lay about as far below."], "values": {"formation_energy_eV_per_atom": -0.433, "energy_above_hull_meV_per_atom": 6, "cohesive_energy_eV_per_atom": 4.63, "band_gap_eV": 0.0, "states_at_fermi_level_per_eV_per_atom": 0.29, "unenhanced_sommerfeld_coefficient_mJ_per_K2_per_mol_of_atoms": 0.69, "density_g_per_cm3": 5.92, "volume_Å3_per_atom": 16.11, "magnetic_order": "none", "formation_energy_with_spin_orbit_eV_per_atom": -0.432, "band_gap_with_spin_orbit_eV": 0.0, "states_at_fermi_level_with_spin_orbit_per_eV_per_atom": 0.29, "dimensions_of_bonding": 3, "is_polar": false, "nearest_neighbours_Å": {"Co–Al": 2.41, "Al–Al": 2.57, "Hf–Al": 2.87}, "neighbours": {"Hf": "12 Al (4 at 2.87 and 8 at 2.88 Å) [cuboctahedron]", "Co": "8 Al at 2.41 Å [cube]", "Al1": "4 Hf at 2.87 Å and 8 Al (4 at 2.88 and 4 at 2.89 Å) [cuboctahedron]", "Al2": "8 Al (4 at 2.86 and 4 at 2.89 Å) and 4 Hf at 2.88 Å [cuboctahedron]", "Al3": "2 Co at 2.41 Å, 7 Al (1 at 2.57, 2 at 2.86 and 4 at 2.88 Å) and 2 Hf at 2.88 Å"}, "shortest_distances_of_other_pairs_Å": {"Hf–Co": 3.32}, "lowest_mixture_of_other_formulas": [{"formula": "HfAl3", "space_group": "I4/mmm", "share_of_atoms": 0.545, "formation_energy_eV_per_atom": -0.439, "structure_is_from": "the Materials Project"}, {"formula": "Co2Al5", "space_group": "P6_3/mmc", "share_of_atoms": 0.318, "formation_energy_eV_per_atom": -0.408, "structure_is_from": "the Materials Project"}, {"formula": "HfAl2", "space_group": "P6_3/mmc", "share_of_atoms": 0.136, "formation_energy_eV_per_atom": -0.512, "structure_is_from": "the Materials Project"}], "energy_above_that_mixture_meV_per_atom": 6}, "structure": {"cell": {"a": 4.074, "c": 10.676}, "sites": [["Hf", "2g", 0, 0, 0.3107], ["Co", "1a", 0, 0, 0], ["Al", "2e", 0, 0.5, 0.5], ["Al", "2h", 0.5, 0.5, 0.3084], ["Al", "4i", 0, 0.5, 0.1206]], "relaxed_in": "r²SCAN", "before_relaxation": {"source": "a calculated one from the Alexandria database", "space_group": "P4/mmm", "cell": {"a": 4.104, "c": 10.738}, "sites": [["Hf", "2g", 0, 0, 0.3115], ["Co", "1a", 0, 0, 0], ["Al", "2e", 0, 0.5, 0.5], ["Al", "2h", 0.5, 0.5, 0.3082], ["Al", "4i", 0, 0.5, 0.1219]]}}, "notes_on_the_results": {"notes": ["The relaxed crystal is itself among the listed phases, one from Alexandria.", "No lower state came from starting with parallel or opposed spins."]}, "run_times": {"relaxation_and_ground_state": ["The learned potential PET-OMat, first guess at the structure, which DFT may not use (11 atoms): 13 s on 4 vCPUs (Intel Xeon).", "r²SCAN single point, 10 runs: from 5 s (11 atoms, 196 k-points, spin-polarised, light settings) to 62 s (22 atoms, 128 k-points, spin-polarised, light settings) on 4 vCPUs, summing to 3.0 min.", "r²SCAN relaxation, 2 runs (11 atoms): 10 s (486 k-points, 4 steps) and 31 s (256 k-points, 5 steps) on 4 vCPUs.", "r²SCAN single point with band energies (11 atoms, 256 k-points, bands at 126 k-points): 6 s on 16 vCPUs (AMD EPYC).", "r²SCAN single point with density of states (11 atoms, 147 k-points, 1,176-point k-mesh for the density of states): 7 s on 16 vCPUs (Intel Xeon).", "r²SCAN+SOC single point with density of states (11 atoms, 147 k-points, 1,176-point k-mesh for the density of states): 3 s on one H100 GPU.", "Together these used 19 vCPU-minutes and 3 s of an H100."]}}